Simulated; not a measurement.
{"formula": "VOCl", "space_group": "Pmmn", "property": "relaxed structure and ground state", "method": {"name": "optB86b-vdW", "program": "VASP 6.6.1", "in_general": "The crystal is relaxed with density functional theory in VASP, a plane-wave PAW code, using optB86b-vdW, a nonlocal van der Waals functional, with spin. DFT starts from a learned potential's guess (PET-MAD or PET-OMat) where that lies near the starting structure, and from the starting structure too where the guess goes far. A few collinear magnetic orders are tried wherever a moment survives, and the relaxation keeps the starting symmetry unless such an order lowers it. All this is at 0 K, for perfectly ordered crystals, without zero-point energy, spin–orbit coupling or a Hubbard U. VASP gives the energies, forces and stresses, and our own optimiser moves the atoms and the cell, with the stress corrected for the finite cutoff.", "caveats": ["This functional's exchange is a GGA's, which makes a magnetic insulator's gap far too narrow, or closes it. In our test rev-vdW-DF2 gave NiCl₂ 1.0 eV, where HSE06 gave 4.2.", "The ground state's runs didn't search the filling of the open d or f shell, so a state of lower energy, perhaps with a gap, may have been missed."]}, "notes": ["This functional's exchange is a GGA's, which makes a magnetic insulator's gap far too narrow, or closes it. In our test rev-vdW-DF2 gave NiCl₂ 1.0 eV, where HSE06 gave 4.2."], "structure": {"origin_choice": 2, "cell": {"a": 3.261, "b": 3.746, "c": 7.895}, "sites": [["V", "2a", 0.25, 0.25, 0.1163], ["O", "2b", 0.25, 0.75, 0.0537], ["Cl", "2b", 0.25, 0.75, 0.6701]], "relaxed_in": "optB86b-vdW", "starting_structure": "a measured one from the Crystallography Open Database", "before_relaxation": {"space_group": "Pmmn", "origin_choice": 2, "cell": {"a": 3.3, "b": 3.78, "c": 7.91}, "sites": [["V", "2a", 0.25, 0.25, 0.1148], ["O", "2b", 0.25, 0.75, 0.0458], ["Cl", "2b", 0.25, 0.75, 0.6721]]}}, "values": {"volume_Å3_per_atom": 16.08, "density_g_per_cm3": 3.52, "formation_energy_eV_per_atom": -1.977, "band_gap_eV": 0.0, "magnetic_order": "antiferromagnetic", "net_spin_moment_μB_per_formula_unit": 0.0, "largest_atomic_spin_moment_μB": 1.45}, "measured": ["Measured at an unlisted temperature: a = 3.300 Å, b = 3.780 Å and c = 7.910 Å (Haase and Brauer, Acta Crystallographica B 31, 2521, 1975; COD 2106692). The relaxed volume is 2.3% smaller. In the measured cell, the relaxed fractional coordinates put every atom within 0.07 Å of its measured place."], "notes_on_the_results": {"notes": ["Relaxed VOCl: space group Pmmn, 6 atoms in the primitive cell, 16.08 Å³ per atom, 3.52 g/cm³", "Neighbours: V has 4 O (2 at 1.94 and 2 at 2.11 Å) and 2 Cl at 2.35 Å [VO₄Cl₂ octahedron, angles 81 to 101°]. O has 4 V (2 at 1.94 and 2 at 2.11 Å). Cl has 2 V at 2.35 Å (88° apart). The shortest V–V distance is 3.09 Å.", "The strongest bonds, judged by their lengths, form layers, and the shortest contact between those is Cl–Cl at 3.66 Å.", "DFT ends in this structure both from the starting structure and from a learned potential's guess.", "Formation energy: −1.977 eV per atom, from bcc V (space group Im-3m), O₂ molecules and Cl₂ molecules.", "Magnetism: undecided, since the lowest states are too close to rank with confidence. One has a net moment of 2.0 μB per formula unit, and the results here are for another, which is antiferromagnetic, with no net moment. Spins are opposed in 1/4 of the V–V pairs at 3.09 Å and in half at 3.26 Å. The spins form (102) layers 2.5 Å apart, two up and two down. The pairs that O bridges at over 140° are V–O–V at 3.75 Å (150°), all parallel. The moments within atomic spheres, whose radii are about 0.4 of each atom's shortest bond and so grow with it, are V ±1.44, O ±0.03 μB.", "This is the lowest state found from nine collinear starts. On the structure to which parallel spins first relaxed, rougher runs with fewer k-points give the states these energies in meV per V, by the share of V–V pairs that are opposed: parallel, 0; none at 3.09 Å, none at 3.74 Å and all at 6.50 Å, +1.0; this order (1/4 at 3.09 Å, none at 3.74 Å and 3/4 at 6.50 Å), +3.9; all at 3.09 Å, none at 3.74 Å and none at 6.50 Å, +15.5; half at 3.09 Å, all at 3.74 Å and half at 6.50 Å, +64. With each relaxed and with the full k-points, this state lies 4.3 meV per V below parallel spins. The list leaves out further states, from +16.2 up.", "This order strains the crystal by up to 0.2% and shifts atoms by up to 0.06 Å, which is averaged out in the structure above. Before that averaging, half of V has 4 O (2 at 1.94, 1 at 2.08 and 1 at 2.11 Å) and half has 4 O (2 at 1.94, 1 at 2.12 and 1 at 2.14 Å).", "Band gap (optB86b-vdW): none, so it is a metal. The density of states at the Fermi level, averaged over about 0.1 eV, is 0.68 per eV per atom."]}, "run_times": {"this_calculation": ["VASP, optB86b-vdW single point, 11 runs (light settings): from 31 s (6 atoms, 144 k-points) to 2.1 min (12 atoms, 72 k-points, spin-polarised) on 16 vCPUs, summing to 14 min.", "VASP, optB86b-vdW single point, 2 runs (24 atoms, 32 k-points, spin-polarised, light settings): 3.0 to 3.8 min each on 32 vCPUs.", "The learned potential PET-OMat, finite-difference Hessian to precondition DFT's relaxation, 8 runs: from 9 s (6 atoms) to 12 s (24 atoms) on 4 vCPUs (AMD EPYC), summing to 80 s.", "VASP, optB86b-vdW relaxation, 6 runs (spin-polarised): from 2.1 min (6 atoms, 80 k-points, 4 steps) to 27 min (12 atoms, 256 k-points, 7 steps) on 16 vCPUs, summing to 67 min.", "VASP, optB86b-vdW relaxation, 2 runs (24 atoms, spin-polarised): 35 min (128 k-points, 4 steps) and 50 min (56 k-points, 9 steps) on 32 vCPUs.", "VASP, optB86b-vdW single point with band energies (24 atoms, 128 k-points, bands at 116 k-points, spin-polarised): 34 min on 32 vCPUs (Intel Xeon).", "Together these used 89 vCPU-hours."]}}